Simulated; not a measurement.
{"formula": "MgZnSn2As4", "space_group": "I-4", "property": "point defect", "of": {"defect": "Sn vacancy", "site": ["Sn", "2d", 0, 0.5, 0.75]}, "method": {"name": "HSE06 supercell at one k-point, with the atoms held where r²SCAN+rVV10 left them after a search in PBEsol, and corrected for its size", "program": "VASP 6.6.1, with our DFT code for the band gap and the permittivities, our DFT code for the step to the valence-band top, and pydefect 0.10.1 for the correction", "known_error": "This sort of defect wasn't checked systematically, but donors' levels deeper than 0.1 eV were 0.3 eV from measured ones on average, and anion vacancies' 0.5 eV. Any check of this hybrid's levels against measurement, here or in the notes, used r²SCAN's step from the supercell's highest filled level to the valence-band top. None was repeated with the hybrid's own step, which is used here. That step is calculated in our DFT code, and is taken to be the same in VASP."}, "notes": ["Charges from +2 to −4 were calculated, in a supercell of 48 atoms whose images lie 11.1 Å apart. There, at one mean-value k-point, away from Γ, VASP relaxed 39 defect structures with PBEsol, and then, with r²SCAN+rVV10, the best at each charge that the defect held. A relaxation stops, often at its first step in the second functional, once it is predicted to gain under 4 meV more in the first or 8 meV in the second, and that gain is counted. One that runs out of steps may have up to 50 meV left. The size correction (after Kumagai and Oba) uses a static permittivity of 13.6 to 14.1 by axis. Of two sites it is on the one that is lowest at a charge of −4, by 0.30 eV in PBEsol. Its other charges were started only there, and on another site its levels may differ."], "caution": "Some of these results are doubtful; see the notes after them.", "values": {"host_band_gap_eV": 0.97, "stable_charges": [2, 0], "further_charges_may_be_stable": true, "transition_levels": [{"charges": "+2/0", "above_valence_band_eV": 0.07, "below_conduction_band_eV": 0.91}]}, "structure": {"cell": {"a": 5.942, "c": 11.848}, "sites": [["Mg", "2a", 0, 0, 0], ["Zn", "2c", 0, 0.5, 0.25], ["Sn", "2b", 0, 0, 0.5], ["Sn", "2d", 0, 0.5, 0.75], ["As", "8g", 0.2376, 0.2593, 0.1288]], "relaxed_in": "r²SCAN+rVV10", "starting_structure": "a calculated one from the Open Quantum Materials Database"}, "ground_state": {"method": "r²SCAN+rVV10", "program": "our DFT code", "energy_above_hull_meV_per_atom": 8, "magnetic_order": "none"}, "notes_on_the_results": {"notes": ["VASP then ran HSE06 on three of the defect's structures and on the perfect cell, with the atoms held. Those are the states that were stable in r²SCAN or might become so, and the hybrid hasn't tested any other charge. The valence-band top is the perfect cell's highest level, moved by HSE06's own step from its k-point to the true top, and the gap of 1.0 eV is HSE06's by our DFT code. These values leave out spin–orbit coupling, which narrows the ground state's gap by 0.08 eV. The step from the perfect cell's highest filled level to the valence-band top is 0.20 eV, by two HSE06 runs in our DFT code on r²SCAN+rVV10's structures: the perfect supercell at its one k-point, and the crystal's own cell on a k-mesh. Having only one k-point shifts that level, usually downwards through the exact exchange, and counting the step from it cancels that error.", "As the Fermi level rises through the gap, the defect's charge goes from +2 to 0. (+2/0) lies 0.07 eV above the valence-band top and 0.91 eV below the conduction-band bottom. It takes more than one electron at once, and there the charge +1 lies at most 0.07 eV higher (which is what a free hole adds to the charge of 0), so the size of any negative U isn't known. No negative state was found to be stable in the gap.", "Counting from the valence-band top, the study from r²SCAN+rVV10's energies, in the same gap, has no level in the gap.", "At a charge of 0, one As atom nearby moves 2.5 Å, into the empty site, and then has 3 As at 2.49 Å. At a charge of +2, one As atom nearby moves 2.5 Å, into the empty site, and then has 3 As at 2.46 to 2.49 Å.", "At a charge of −2 or above, the vacancy's holes can bond the anions around it in many ways. So further starting structures brought those anions together, or moved one towards the empty site. The most promising new structures, if any, were also relaxed in r²SCAN+rVV10, and count where it finds them clearly lower. A still lower one isn't ruled out. That near the valence-band top, and at so high a charge, (+2/0) may not lie in the gap at all, given the error of the correction for the cell's size.", "At a charge of 0 and +2 it has in effect become As on Sn's site beside a vacancy of As. No barrier to that change was calculated, so a plain vacancy may persist, with other levels. Only the nearest neighbours are listed, so longer bonds may be left out.", "The remaining notes are on the crystal's structure and ground state.", "At its size, the gap in r²SCAN+rVV10 is typically 20 to 40% too narrow, by our tests, and can be under half the real one."]}, "run_times": {"this_property": ["Our DFT code, r²SCAN single point, 2 runs (8 atoms): 8 s (4×4×4 k-mesh) and 13 s (200 k-points) on 4 vCPUs.", "Our DFT code, r²SCAN single point with band energies, 3 runs (8 atoms): from 9 s (5×5×5 k-mesh, bands at 4 k-points) to 29 s (128 k-points, bands at 97 k-points) on 4 vCPUs (AMD EPYC), summing to 49 s.", "Our DFT code, HSE06 single point with band energies (8 atoms, 75 k-points, bands at 1 k-point): 51 s on 16 vCPUs (AMD EPYC).", "Our DFT code, r²SCAN DFPT Γ-point phonons, permittivity and Born charges with their ground state (8 atoms, 200 k-points, further k-points of its own for the field's response): 2.3 min on 16 vCPUs (AMD EPYC).", "pydefect, finite-size charge corrections, 36 runs: 2 to 4 s each on 4 vCPUs, summing to 84 s.", "Our DFT code, HSE06 single point of the perfect supercell for the step to the valence-band top (48 atoms, 1 k-point): 19 s on 16 vCPUs (Intel Xeon).", "Our DFT code, HSE06 single point with band edges for the step to the valence-band top (8 atoms, 125 k-points): 22 s on 16 vCPUs (Intel Xeon).", "Its runs, timed or not, include those on the perfect crystal, and the semilocal search for the defect's structures."]}}